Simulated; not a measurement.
{"formula": "ScPdPtAg", "space_group": "Pmmm", "property": "orbital make-up of the electronic states", "method": {"name": "r²SCAN, with Löwdin's projections of the states", "program": "our DFT code", "known_error": "In our tests on 61 crystals, our DFT code and VASP agreed within 0.05 eV on a centre and 1 point on a share nine times in ten, but another choice of orbitals often changes a share by 10 to 60% of itself, and typically moves a centre by 0.1 eV, or by 0.3 for an early metal's d and 0.7 for a metal's p."}, "notes": ["Our DFT code projects the states on free atoms' orbitals, made orthogonal by Löwdin's method, and our own script averages over energy, so counts and shares are approximate.", "A shell's centre is the mean energy of the middle 80% of its filled states, over all its element's atoms, and its marks are the means around their 10% and 90% points. Its count includes its share of the bonds, so a formally empty shell has one too.", "Energies are from the Fermi level, and states are counted down to −12 eV, or −17 for Sc 3d. A shell may have gaps between its marks, so its centre is a mean and needn't be a level. Weight in a distant band can pull a mark far out, and the centre too.", "Densities of states are of both spins, and are converged to about 5%, except beside narrow peaks and in dips. Those at the Fermi level are averaged over about 0.1 eV, so beside a steep edge they take in its tail.", "The d shell of Sc is wide enough to take in part of the neighbours' states, so its weight in the filled states and at the Fermi level can be too high.", "These states are calculated without spin–orbit coupling, which would split Pt 5d."], "caution": "Some of these results are doubtful; see the notes after them.", "structure": {"cell": {"a": 3.832, "b": 4.059, "c": 4.188}, "sites": [["Sc", "1a", 0, 0, 0], ["Pd", "1d", 0.5, 0, 0.5], ["Pt", "1f", 0.5, 0.5, 0], ["Ag", "1g", 0, 0.5, 0.5]], "relaxed_in": "r²SCAN", "starting_structure": "a calculated one from the Alexandria database"}, "values": {"filled_shells": {"Sc 3d": {"electrons_per_atom": 1.8, "centre_eV": -3.56, "lower_mark_eV": -6.2, "upper_mark_eV": -1.1}, "Pd 4d": {"electrons_per_atom": 9.3, "centre_eV": -3.62, "lower_mark_eV": -5.7, "upper_mark_eV": -2.1}, "Pt 5d": {"electrons_per_atom": 9.1, "centre_eV": -3.77, "lower_mark_eV": -5.8, "upper_mark_eV": -2.1}, "Ag 4d": {"electrons_per_atom": 9.7, "centre_eV": -5.68, "lower_mark_eV": -6.5, "upper_mark_eV": -3.4}}, "states_at_the_fermi_level_per_eV_per_atom": 0.15, "mean_states_per_eV_per_atom_in_ranges_from_the_fermi_level": {"−1.5 to 0 eV": 0.2, "−0.3 to 0 eV": 0.11, "0 to 0.3 eV": 0.26, "0 to 1.5 eV": 0.94}, "shares_at_the_fermi_level_percent": {"Sc 3d": 20, "Pt 5d": 11, "Ag 4d": 6, "Pd 4d": 5, "the rest": 58}, "states_at_the_fermi_level_per_eV_per_atom_of_its_element": {"Sc 3d": 0.12, "Pd 4d": 0.029, "Pt 5d": 0.065, "Ag 4d": 0.039}}, "ground_state": {"method": "r²SCAN", "program": "our DFT code", "energy_above_hull_meV_per_atom": 33, "magnetic_order": "none"}, "notes_on_the_results": {"notes": ["Within 1.5 eV of the Fermi level the density of states, per eV and atom and averaged over about 0.1 eV, is highest (1.46) at +1.05 eV. Within 1.5 eV of the Fermi level it is lowest (0.076) at −0.40 eV.", "The rest of the states lies in shells that aren't named, such as most elements' outer s, or in no orbital, as between the atoms. At the Fermi level it is so large that the named shells are a poor description. Most metals' empty p shells aren't projected on, so their neighbours' counts and shares take in part of that weight."]}, "run_times": {"this_property": ["Our DFT code, r²SCAN single point with density of states (4 atoms, 9×9×9 k-mesh, 4,352-point k-mesh for the density of states): 39 s on 4 vCPUs (AMD EPYC)."]}}